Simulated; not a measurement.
{"material": "amorphous Zn₄₆Ge₂₉Sn₂₅ oxide", "nominal_atomic_percent": {"Ge": 11.42, "O": 60.63, "Sn": 9.84, "Zn": 18.11}, "how_its_cells_were_made": "The learned potential PET-MAD-S 1.6 cooled 6 melts of about 100 atoms (starting temperature 3200 to 3900 K) at 70 to 86 K/ps, with its pressure corrected to DFT's, to 45% of their starting temperature, and then to 300 K in a few ps. VASP, in r²SCAN+rVV10 without spin, then relaxed each glass's atoms and volume at 0 K. Springs kept the hot anions from pairing. So fast a quench leaves more disorder than a real glass has, and the composition may really crystallise or unmix.", "cell": "Number 3 of 6. One cell's values scatter about the glass's.", "atoms_in_the_cell": {"Ge": 11, "O": 60, "Sn": 10, "Zn": 18}, "structure": {"method": "A learned potential's quench, last relaxed in r²SCAN+rVV10 by our DFT code.", "cubic_cell_side_angstrom": 10.685, "positions_angstrom": {"Ge": [[9.16, 9.04, 9.88], [3.44, 2.04, 2.6], [4.36, 0.35, 0.05], [9.95, 4.45, 5.14], [8.17, 5.44, 1.69], [1.08, 3.1, 9.3], [9.2, 1.2, 0.51], [7.27, 1.29, 6.73], [5.95, 5.71, 10.41], [3.76, 10.07, 6.57], [4.0, 8.46, 3.65]], "O": [[6.23, 2.72, 6.75], [3.37, 8.18, 1.89], [1.48, 6.14, 0.06], [8.26, 6.86, 2.71], [5.86, 6.41, 1.35], [9.72, 3.41, 3.77], [7.73, 4.85, 7.94], [3.98, 5.61, 10.38], [0.74, 7.3, 2.41], [4.92, 9.42, 10.35], [10.22, 9.58, 3.46], [8.55, 1.73, 7.84], [6.07, 4.02, 10.11], [9.81, 1.47, 2.14], [10.07, 6.84, 8.52], [8.19, 2.53, 0.05], [7.81, 8.84, 4.81], [10.51, 3.52, 6.5], [10.36, 9.67, 8.7], [10.63, 0.55, 5.52], [10.54, 8.18, 6.09], [8.58, 10.27, 0.32], [10.64, 1.44, 10.25], [1.93, 8.64, 9.5], [1.11, 10.02, 0.85], [4.26, 3.26, 1.55], [2.04, 0.13, 3.93], [5.63, 6.63, 8.94], [1.19, 1.69, 8.21], [4.64, 8.85, 7.45], [4.65, 4.73, 6.98], [2.27, 6.57, 7.35], [3.03, 0.82, 9.75], [2.45, 8.06, 4.49], [5.06, 7.08, 4.11], [2.02, 9.62, 6.82], [7.71, 8.46, 9.15], [4.53, 9.71, 4.94], [5.57, 9.19, 2.73], [6.95, 7.0, 6.51], [2.28, 4.19, 8.51], [1.54, 3.3, 0.36], [9.88, 4.94, 1.4], [1.77, 2.46, 2.85], [5.72, 1.31, 10.32], [3.89, 0.54, 1.76], [9.96, 7.88, 0.31], [7.17, 4.14, 2.24], [2.52, 3.27, 5.54], [0.62, 5.55, 5.09], [5.67, 4.2, 4.69], [10.25, 4.04, 9.31], [8.47, 5.38, 5.26], [3.94, 1.08, 6.77], [4.45, 1.82, 4.01], [3.02, 5.32, 2.78], [7.7, 1.21, 5.0], [6.71, 10.41, 7.18], [7.99, 5.86, 10.62], [6.84, 1.47, 2.36]], "Sn": [[4.41, 2.84, 5.83], [6.3, 2.72, 0.9], [2.77, 4.72, 0.94], [10.19, 5.83, 10.25], [6.63, 4.97, 6.3], [3.74, 5.75, 8.39], [0.99, 9.47, 4.97], [0.92, 7.99, 7.82], [1.26, 0.02, 9.59], [1.64, 8.08, 0.84]], "Zn": [[5.16, 8.19, 1.05], [8.32, 3.36, 8.93], [8.06, 2.49, 3.46], [8.9, 10.45, 4.61], [0.09, 3.26, 2.07], [9.71, 8.07, 2.42], [6.21, 8.78, 6.07], [4.9, 5.31, 3.32], [10.3, 1.63, 7.06], [0.72, 0.3, 2.47], [5.65, 0.33, 3.36], [7.76, 6.74, 8.32], [6.79, 7.84, 3.48], [6.02, 9.43, 8.76], [1.58, 4.6, 6.64], [1.7, 6.36, 3.77], [1.47, 1.8, 4.88], [8.8, 7.34, 5.64]]}}, "density": {"method": "The volume that VASP's r²SCAN+rVV10 gave after the learned potential's quench.", "known_error": "It was 4% from the measured density (root mean square) in 45 oxide glasses and dense films.", "g_per_cm3": 5.61}, "thermal_conductivity": {"method": "Calculated by the harmonic theory of Allen and Feldman, in r²SCAN+rVV10 without spin, by our plane-wave PAW DFT code. That relaxed the cell's atoms again at its volume, to 0.003 eV/Å, and found its force constants by perturbation theory, at 500 eV and Γ. They were interpolated to 4×4×4 wavevectors, with the long-ranged forces of the Born charges. A mode's diffusivity sums its couplings to the others by the heat flux, and we gave that sum's delta function a Gaussian's standard deviation of 1 meV, which is four spacings of the lower half of the modes. The modes have Bose–Einstein statistics, and the structure is frozen at every temperature. Anharmonicity, the long free paths of sound waves, any electrons' heat and a film's interfaces are left out.", "known_error": "It usually reads low, and it failed its check on films. For about 55 bulk oxide glasses at room temperature, it gave a median 0.8 of the measured value, and 0.65 to 1.1 for eight in ten. About a quarter of those were measured as diffusivities, which we multiplied by our own heat capacities. For 19 oxide and nitride films the median was 0.8 too, but that range was 0.5 to 1.6, and it predicted the changes between one laboratory's films no better than assuming none. In–Zn and In–Ga–Zn oxides read 0.45 to 0.75, and no oxide of Hf or Zr could be checked. Other temperatures are nearly unchecked, and the cold values can be much lower still, as Si₃N₄'s was at 100 K.", "at_300_k_w_per_m_k": 0.768, "along_x_y_and_z_at_300_k_w_per_m_k": [0.806, 0.801, 0.695], "by_temperature_w_per_m_k": {"100 K": 0.459, "150 K": 0.59, "200 K": 0.674, "250 K": 0.729, "300 K": 0.768, "400 K": 0.814, "500 K": 0.84, "600 K": 0.856}}, "dielectric_response": {"method": "Perturbation theory in r²SCAN+rVV10 by our DFT code, on a shifted 2×2×2 mesh, with the ions' part from the harmonic modes at Γ. One soft mode can dominate that part in a cell.", "known_error": "These weren't themselves checked against measurements. In 356 oxide cells both constants were a median 2% above those of a method in VASP, whose static constant erred by about 25% against measured oxides. That one was 1.6 to 1.8 times too high for five of nine films with much La or Zr, and only 0.4 to 0.6 of the four highest measured constants, those of Nb₂O₅, SrTa₂O₆, LaLuO₃ and a bismuth borate.", "electronic_dielectric_constant": 3.88, "static_dielectric_constant": 14.5, "mean_born_charges_e": {"Ge": 3.42, "O": -1.95, "Sn": 4.0, "Zn": 2.19}}, "run_times": ["r²SCAN+rVV10 relaxation, perturbation theory with a field and Allen–Feldman sums in our DFT code (99 atoms): 550 s on 16 vCPUs (AMD EPYC)."]}